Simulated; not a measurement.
{"formula": "Sc2RuPdGa4", "space_group": "Amm2", "property": "orbital make-up of the electronic states", "method": {"name": "r²SCAN, with Löwdin's projections of the states", "program": "our DFT code", "known_error": "In our tests on 61 crystals, our DFT code and VASP agreed within 0.05 eV on a centre and 1 point on a share nine times in ten, but another choice of orbitals often changes a share by 10 to 60% of itself, and typically moves a centre by 0.1 eV, or by 0.3 for an early metal's d and 0.7 for a metal's p."}, "notes": ["Our DFT code projects the states on free atoms' orbitals, made orthogonal by Löwdin's method, and our own script averages over energy, so counts and shares are approximate.", "A shell's centre is the mean energy of the middle 80% of its filled states, over all its element's atoms, and its marks are the means around their 10% and 90% points. Its count includes its share of the bonds, so a formally empty shell has one too.", "Energies are from the Fermi level, and states are counted down to −12 eV, or −17 for Sc 3d, Ga 4s and Ga 4p. A shell may have gaps between its marks, so its centre is a mean and needn't be a level. Weight in a distant band can pull a mark far out, and the centre too.", "Densities of states are of both spins, and are converged to about 5%, except beside narrow peaks and in dips. Those at the Fermi level are averaged over about 0.1 eV, so beside a steep edge they take in its tail.", "The rest of the states lies in shells that aren't named, such as most elements' outer s, or in no orbital, as between the atoms. Most metals' empty p shells aren't projected on, so their neighbours' counts and shares take in part of that weight.", "The d shell of Sc is wide enough to take in part of the neighbours' states, so its weight in the filled states and at the Fermi level can be too high."], "values": {"filled_shells": {"Sc 3d": {"electrons_per_atom": 1.7, "centre_eV": -1.98, "lower_mark_eV": -5.9, "upper_mark_eV": -0.2}, "Ru 4d": {"electrons_per_atom": 7.5, "centre_eV": -2.04, "lower_mark_eV": -4.1, "upper_mark_eV": -0.6}, "Pd 4d": {"electrons_per_atom": 9.2, "centre_eV": -3.85, "lower_mark_eV": -5.3, "upper_mark_eV": -2.2}, "Ga 4s": {"electrons_per_atom": 1.1, "centre_eV": -6.86, "lower_mark_eV": -9.3, "upper_mark_eV": -2.3}, "Ga 4p": {"electrons_per_atom": 2.3, "centre_eV": -3.15, "lower_mark_eV": -7.3, "upper_mark_eV": -0.6}}, "states_at_the_fermi_level_per_eV_per_atom": 0.63, "mean_states_per_eV_per_atom_in_ranges_from_the_fermi_level": {"−1.5 to 0 eV": 0.64, "−0.3 to 0 eV": 0.59, "0 to 0.3 eV": 0.6, "0 to 1.5 eV": 0.42}, "shares_at_the_fermi_level_percent": {"Sc 3d": 36, "Ga 4p": 30, "Ru 4d": 22, "Pd 4d": 4, "Ga 4s": 3, "the rest": 5}, "states_at_the_fermi_level_per_eV_per_atom_of_its_element": {"Sc 3d": 0.91, "Ru 4d": 1.13, "Pd 4d": 0.19, "Ga 4s": 0.037, "Ga 4p": 0.38}}, "structure": {"cell": {"a": 6.474, "b": 4.24, "c": 9.74}, "sites": [["Sc", "2a", 0, 0, 0], ["Sc", "2b", 0.5, 0, 0.1636], ["Ru", "2a", 0, 0, 0.28], ["Pd", "2b", 0.5, 0, 0.8768], ["Ga", "4c", 0.199, 0, 0.7079], ["Ga", "4c", 0.3, 0, 0.447]], "relaxed_in": "r²SCAN", "starting_structure": "a calculated one from the Open Quantum Materials Database"}, "ground_state": {"method": "r²SCAN", "program": "our DFT code", "energy_above_hull_meV_per_atom": 38, "magnetic_order": "none"}, "notes_on_the_results": {"notes": ["Within 1.5 eV of the Fermi level the density of states, per eV and atom and averaged over about 0.1 eV, is highest (0.77) at −1.30 eV. Within 1.5 eV of the Fermi level it is lowest (0.23) at +0.90 eV."]}, "run_times": {"this_property": ["Our DFT code, r²SCAN single point with density of states (8 atoms, 486 k-points, 2,890-point k-mesh for the density of states): 44 s on 16 vCPUs (AMD EPYC)."]}}